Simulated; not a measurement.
{"material": "amorphous Zn₄₄In₃₀Ga₁₅Al₁₁ oxide", "family": "amorphous oxide semiconductors", "design": {"base": "Zn", "second": "In", "second_percent": 30, "third": "Al", "third_percent": 11, "fourth": "Ga", "fourth_percent": 15}, "nominal_atomic_percent": {"Al": 4.82, "Ga": 6.58, "In": 13.16, "O": 56.14, "Zn": 19.3}, "method": "The learned potential PET-MAD-S 1.6 cooled 6 melts of about 99 atoms (starting temperature 3000 to 3500 K) at 66 to 76 K/ps, with its pressure corrected to DFT's, to 45% of their starting temperature, and then to 300 K in a few ps. r²SCAN+rVV10 then relaxed each glass's atoms and volume at 0 K. Springs kept the hot anions from pairing. So fast a quench leaves more disorder than a real glass has, and the composition may really crystallise or unmix. VASP then calculated the cells in r²SCAN+rVV10 at one k-point, without spin. A cell counts as relaxed if no force is over 0.15 eV/Å. A learned potential proposes how the ions follow a strain or a field, and directions in which it slides are pinned. That can leave one cell's modulus a fifth too high. The moduli are Voigt's averages, an upper bound. Neighbours are counted within 1.32 times the cation's usual distance to its three nearest anions, and their means are over the cations. The mean bond length averages each kind of bond's median. The formation energy is from the elements' crystals and molecules, whose runs had their own cutoff and k-meshes, with no correction. The electrons' responses are plain r²SCAN's. ε∞ is from our DFT code, by perturbation theory on a 3×3×3 mesh, with the cells as VASP had relaxed them. The ions' part of κ is VASP's, with Born charges from a finite field at one k-point. The spectrum is VASP's, of independent electrons on a 3×3×3 mesh, with the empty bands raised by HSE06's shift. Tauc's line is fitted where α is 30,000 to 200,000 per cm, and no gap is given where it ends well below the cells' lowest transitions. The index is at 633 nm, from our DFT code's ε∞, with that spectrum's dispersion.", "check_against_measurements": {"summary": "Against measurements on dense films and bulk glasses of oxides and oxynitrides, this method's mean error, and its root-mean-square error in a change, were: density 1% low and 5% (45 cases); Young's modulus 18% low and 21% (29 cases); index 1% high and 3% (34 cases); dielectric constant κ 3% low and 37% (76 cases); Tauc gap 13% low and 23% (31 cases, and 1 with no value). Over amorphous materials of all sorts, they were 1% high and 2% for 50 bond lengths, and 1% high and 13% for 53 coordination numbers. No formation energy or thermal conductivity was compared. Those cases had ε∞ from VASP's finite field at one k-point, so the index and κ with our DFT code's ε∞ haven't been compared with measurements.", "properties": {"density": {"bar": "met", "least_change_taken_as_resolved": "12%"}, "Young's modulus": {"bar": "missed, with an error in a change of 21% (23% among films), against a bar of 11% and 64% for predicting no change", "least_change_taken_as_resolved": "26%"}, "refractive index": {"bar": "missed, with an error in a change of 4.1% among films, against a bar of 3.5% and 19% for predicting no change", "least_change_taken_as_resolved": "7%"}, "dielectric constant κ": {"bar": "missed, with an error in a change of 37% (45% among films), against a bar of 15% and 90% for predicting no change", "least_change_taken_as_resolved": "57%"}, "mean bond length": {"bar": "missed, with an error in a change of 2.7% among films, against a bar of 2% and 22% for predicting no change", "least_change_taken_as_resolved": "4%"}, "mean coordination number": {"bar": "missed, with an error in a change of 13% (15% among films), against a bar of 10% and 69% for predicting no change", "least_change_taken_as_resolved": "17%"}}}, "density_g_per_cm3": {"mean": 5.673, "standard_error": 0.05, "cells": 6}, "youngs_modulus_gpa": {"mean": 99.693, "standard_error": 2.011, "cells": 6}, "refractive_index": {"mean": 2.047, "standard_error": 0.011, "cells": 4}, "static_dielectric_constant": {"mean": 14.268, "standard_error": 1.192, "cells": 4}, "mean_coordination": {"mean": 4.635, "standard_error": 0.036, "cells": 6}, "mean_bond_length_angstrom": {"mean": 2.006, "standard_error": 0.002, "cells": 6}, "formation_energy_ev_per_atom": {"mean": -1.895, "standard_error": 0.01, "cells": 6}, "reuss_lower_bound_on_youngs_modulus_gpa": 89.048, "neighbours": {"Al": {"O": {"number": 4.345, "median_distance_angstrom": 1.784}}, "Ga": {"O": {"number": 4.308, "median_distance_angstrom": 1.867}}, "In": {"O": {"number": 5.372, "median_distance_angstrom": 2.148}}, "O": {"Al": {"number": 0.378, "median_distance_angstrom": 1.784}, "Ga": {"number": 0.505, "median_distance_angstrom": 1.867}, "In": {"number": 1.258, "median_distance_angstrom": 2.148}, "Zn": {"number": 1.477, "median_distance_angstrom": 1.99}}, "Zn": {"O": {"number": 4.316, "median_distance_angstrom": 1.99}}}, "notes_on_the_results": {"remarks": ["HSE06's highest filled and lowest empty levels at Γ, which may be a defect's, lie 2.63, 2.45, 2.71, 2.54 eV apart in the cells. It puts the six levels on each side of the gap 1.22 eV further apart, on average, than r²SCAN does.", "No Tauc gap is given, since the fitted line ends below the cells' lowest transitions.", "The cells' own indices are 2.069, 2.020, 2.038, 2.061, and those cells' mean density is 5.664 g/cm³."]}, "run_times": ["r²SCAN response to a field in our DFT code, 4 runs (98 atoms): 25 to 32 s each on one H100."]}